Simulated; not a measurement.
{"series": "Binding of CH₂N₅⁻, to give Sn(II) with n × 5-aminotetrazolate, at a net charge of +2 − n", "what_changes": "the number of ligands, n", "about": "These values are gathered from the members' own records, and the series may have further members that aren't given here. A pair of members is compared in the methods that have both. The methods disagree on it if two put it in opposite orders, each by more than any stated margin, and it's otherwise too close to tell if one is within that margin. Signs are counted likewise. A percentage is null where the mean size is within the margin. Agreement between methods doesn't show that they're right.", "quantities": [{"quantity": "log₁₀ K of binding, with 12 outer waters", "methods_and_checks": ["Single points in def2-TZVPD and SMD water, with any CCSD(T) in a local approximation (DLPNO) and near its basis limit, on B3LYP-D4's structures and vibrations of the lowest forms that a learned potential proposed, at 25 °C. Any CCSD(T) has ωB97M-V's outer waters. All methods share their arrangements, which scatter by about 6 kJ/mol a solute, so small differences between members may be chance. Against 553 binding constants that were measured, or follow from measured constants, ωB97M-V's values with 12 outer waters were 2.5 powers of ten off on average (50% of their mean size), with a mean error of +1.8. The other methods' average misses were: PBE0-D3(BJ) 3.3, r²SCAN-D4 2.9, CCSD(T) 2.5 (on 131). Between like-charged cases that differ only in the ion or the ligand, the 2741 changes were off by 67% of their measured mean size, and 92% of the 1754 of a power of ten or more had the right sign. Within one oxidation state, the 2708 changes were off by 67% of their measured mean size, and 92% of the 1736 of a power of ten or more had the right sign. The check of ωB97M-V, whose marks were 2 powers of ten, 50% and 85%, was missed."], "members": [{"member": "n = 1", "note": "[Sn(H₂O)₅]²⁺ + CH₂N₅⁻ ⇌ [Sn(CH₃N₅)(OH)(H₂O)₂]⁺ + 2 H₂O.", "ωB97M-V": 3.3, "PBE0-D3(BJ)": 3.2, "r²SCAN-D4": 3.4, "CCSD(T)": 3.9}, {"member": "n = 2", "note": "[Sn(CH₃N₅)(OH)(H₂O)₂]⁺ + CH₂N₅⁻ ⇌ [Sn(CH₂N₅)(CH₃N₅)(OH)] + 2 H₂O.", "ωB97M-V": 5.4, "PBE0-D3(BJ)": 6.2, "r²SCAN-D4": 6.1, "CCSD(T)": 6.3}], "agreement": {"margin": 0.5, "all methods": {"on_each_member's_sign": {"agree": 2, "disagree": 0}, "on_each_pair's_order": {"agree": 1, "disagree": 0}}, "PBE0-D3(BJ) against ωB97M-V": {"on_each_member's_sign": {"agree": 2, "disagree": 0}, "on_each_pair's_order": {"agree": 1, "disagree": 0}, "mean_difference": 0.35, "mean_absolute_difference_as_percent_of_the_mean_size": 10.3, "mean_absolute_difference_in_changes_between_members_as_percent_of_their_mean_size": 42.9}, "r²SCAN-D4 against ωB97M-V": {"on_each_member's_sign": {"agree": 2, "disagree": 0}, "on_each_pair's_order": {"agree": 1, "disagree": 0}, "mean_difference": 0.4, "mean_absolute_difference_as_percent_of_the_mean_size": 9.2, "mean_absolute_difference_in_changes_between_members_as_percent_of_their_mean_size": 28.6}, "CCSD(T) against ωB97M-V": {"on_each_member's_sign": {"agree": 2, "disagree": 0}, "on_each_pair's_order": {"agree": 1, "disagree": 0}, "mean_difference": 0.75, "mean_absolute_difference_as_percent_of_the_mean_size": 17.2, "mean_absolute_difference_in_changes_between_members_as_percent_of_their_mean_size": 14.3}}}, {"quantity": "log₁₀ K of binding, with no outer waters", "methods_and_checks": ["Single points in def2-TZVPD and SMD water, with any CCSD(T) in a local approximation (DLPNO) and near its basis limit, on B3LYP-D4's structures and vibrations of the lowest forms that a learned potential proposed, at 25 °C. Each species' form was chosen by ωB97M-V, allowing for outer waters, and so needn't be its lowest without them, or in another method. Against 553 binding constants that were measured, or follow from measured constants, ωB97M-V's values with no outer waters were 9.3 powers of ten off on average (185% of their mean size), with a mean error of +9.3. The other methods' average misses were: PBE0-D3(BJ) 10.0, r²SCAN-D4 10.1, LC-ωPBE-D3(BJ) 10.4, CCSD(T) 9.1 (on 188). Between like-charged cases that differ only in the ion or the ligand, the 2741 changes were off by 121% of their measured mean size, and 93% of the 1754 of a power of ten or more had the right sign. Within one oxidation state, the 2708 changes were off by 120% of their measured mean size, and 93% of the 1736 of a power of ten or more had the right sign. The check of ωB97M-V, whose marks were 2 powers of ten, 50% and 85%, was missed."]}, {"quantity": "the product's shortest bond from the centre to that ligand, in Å", "methods_and_checks": ["B3LYP-D4 in C-PCM water, with no outer waters. Each species' form was chosen by ωB97M-V, allowing for outer waters, and so needn't be its lowest without them, or in another method."], "members": [{"member": "n = 1", "note": "In [Sn(CH₃N₅)(OH)(H₂O)₂]⁺.", "B3LYP-D4": 2.315}, {"member": "n = 2", "note": "In [Sn(CH₂N₅)(CH₃N₅)(OH)].", "B3LYP-D4": 2.252}]}]}